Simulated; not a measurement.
{"formula": "Sc2GaN", "space_group": "R-3m", "property": "vacancy", "of": {"defect": "N vacancy", "charge": 0}, "method": {"name": "r²SCAN supercell, relaxed in a fixed cell", "program": "dft", "known_error": "In 25 pure metals the vacancy's energy was 0.3 eV from the measured one on average and up to 1.1 eV off; no alloy or metallic compound was checked, and of magnetic compounds only two oxides, whose O vacancies were 0.3 and 0.9 eV too high."}, "notes": ["It is in a supercell of 48 atoms that repeats every 9.7 Å.", "In the compound the chemical potential of N is at most its element's, and wherever it is lower, the vacancy costs less by as much."], "values": {"formation_energy_with_its_atom_put_in_its_element_eV": 4.83, "the_same_with_no_atom_moved_eV": 5.13, "element_as": "N₂ molecules", "change_of_net_moment_muB": 0.0}, "structure": {"cell": {"a": 3.225, "c": 20.847}, "sites": [["Sc", "6c", 0, 0, 0.2258], ["Ga", "3a", 0, 0, 0], ["N", "3b", 0, 0, 0.5]], "relaxed_in": "r²SCAN", "starting_structure": "a guess, made by putting other elements into a known structure and scaling its cell"}, "ground_state": {"method": "r²SCAN", "program": "dft", "energy_above_hull_meV_per_atom": 86, "magnetic_order": "none"}, "notes_on_the_results": {"notes": ["Relaxing moves the nearest atoms: 6 Sc by 0.11 Å outwards on average.", "A learned potential (PET-OMat) gave DFT its first guess, and found no other low minimum by pushing the atoms around this vacancy."]}, "run_times": {"this_property": ["The learned potential PET-OMat, relaxations of a supercell with a vacancy (47 atoms, 1 defect position): 47 s on 16 vCPUs (AMD EPYC).", "r²SCAN relaxation in a fixed cell, 2 runs (24 k-points, 5 steps): 25 s (48 atoms) and 46 s (47 atoms) on 16 vCPUs (Intel Xeon).", "r²SCAN single point, 4 runs (47 atoms): from 15 s (24 k-points) to 2.4 min (192 k-points) on 16 vCPUs (Intel Xeon), summing to 4.1 min.", "r²SCAN single point, 2 runs (4 atoms): 4 s (288 k-points) and 25 s (2,304 k-points) on 4 vCPUs (Intel Xeon).", "Together these used 99 vCPU-minutes.", "Its runs, timed or not, include those on the perfect crystal, but not any shared ones behind its element's energy."]}}